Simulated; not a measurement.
{"formula": "SrNi2In", "space_group": "R3m", "property": "relaxed structure and formation energy", "method": {"name": "r²SCAN", "program": "dft", "known_error": "On magnetic metals in our tests, it missed measured formation enthalpies by 0.08 eV per atom and volumes by 2% on average. Its competing phases and elements may have used any of our builds. Put on one zero, their energies agreed within 0.13 meV per atom in nine of ten, but about one magnetic run in fifty ended in another state."}, "notes": ["A learned potential took the relaxation's first steps, and DFT finished it. No distortion of lower symmetry was looked for, except any that an order of spins or orbitals brings, so the crystal may be unstable against one.", "The hull is built from a list of measured and predicted phases of these elements, in the same method. Most of those were relaxed by a learned potential and then loosely by DFT, which in a few left the potential's cell as it was.", "In our tests the cohesive energies of 22 transition metals missed by 0.4 eV per atom on average, and a compound carries its elements' errors in proportion.", "The states at the Fermi level are averaged over about 0.1 eV.", "A label such as Ni1 counts that element's sites, in the structure's order.", "The formation energy is relative to fcc Sr (ferromagnetic in r²SCAN, unlike the real metal; the moments lower that metal by about 8 meV per Sr atom), ferromagnetic fcc Ni and tetragonal In."], "caution": "Some of these results are doubtful; see the notes after them.", "structure": {"cell": {"a": 4.106, "c": 17.9}, "sites": [["Sr", "3a", 0, 0, 0], ["Ni", "3a", 0, 0, 0.213], ["Ni", "3a", 0, 0, 0.5452], ["In", "3a", 0, 0, 0.8103]], "relaxed_in": "r²SCAN", "before_relaxation": {"source": "a calculated one from the Alexandria database", "space_group": "R3m", "cell": {"a": 4.16, "c": 17.841}, "sites": [["Sr", "3a", 0, 0, 0], ["Ni", "3a", 0, 0, 0.2133], ["Ni", "3a", 0, 0, 0.5453], ["In", "3a", 0, 0, 0.8098]]}}, "values": {"formation_energy_eV_per_atom": -0.149, "energy_above_hull_meV_per_atom": 133, "cohesive_energy_eV_per_atom": 3.52, "band_gap_eV": 0.0, "states_at_fermi_level_per_eV_per_atom": 0.58, "unenhanced_sommerfeld_coefficient_mJ_per_K2_per_mol_of_atoms": 1.36, "density_g_per_cm3": 6.09, "volume_Å3_per_atom": 21.78, "magnetic_order": "ferromagnetic", "kind_of_order_is_decided_in_this_method": false, "net_moment_μB_per_formula_unit": 0.67, "dimensions_of_bonding": 3, "is_polar": true, "nearest_neighbours_Å": {"Ni–Ni": 2.37, "Ni–In": 2.67, "Sr–Ni": 3.2}, "neighbours": {"Sr": "6 Ni (3 at 3.20 and 3 at 3.22 Å), 4 In (1 at 3.40 and 3 at 3.50 Å) and 6 Sr at 4.11 Å [1 more Ni at 3.81 Å]", "Ni1": "3 Ni at 2.37 Å, 3 In at 2.68 Å and 3 Sr at 3.20 Å", "Ni2": "3 Ni at 2.37 Å, 3 In at 2.67 Å and 3 Sr at 3.22 Å", "In": "6 Ni (3 at 2.67 and 3 at 2.68 Å) and 4 Sr (1 at 3.40 and 3 at 3.50 Å)"}, "lowest_mixture_of_other_formulas": [{"formula": "SrIn", "space_group": "Fdd2", "share_of_atoms": 0.5, "formation_energy_eV_per_atom": -0.564, "structure_is_from": "the Materials Project"}, {"formula": "Ni", "share_of_atoms": 0.5}], "energy_above_that_mixture_meV_per_atom": 133}, "notes_on_the_results": {"notes": ["Another state ties with parallel spins, which are shown by convention.", "Another structure of this formula, one from OQMD in space group Pmma, lies 54 meV per atom below the crystal. That structure has a formation energy of −0.203 eV per atom and 19.8 Å³ per atom, and is listed with 8 atoms in its primitive cell. On its own mesh of k-points, that structure's gap is zero in r²SCAN.", "The magnetic order is undecided, since the lowest states are too close to rank with confidence. DFT often gives a metal weak moments that the real one lacks, so this one's may not be real."]}, "run_times": {"relaxation_and_ground_state": ["The learned potential PET-OMat, first guess at the structure, which DFT may not use (4 atoms): 6 s on 4 vCPUs (AMD EPYC).", "r²SCAN single point, 10 runs: from 9 s (4 atoms, 512 k-points, spin-polarised, light settings) to 2.1 min (8 atoms, 196 k-points, spin-polarised, light settings) on 4 vCPUs, summing to 6.9 min.", "r²SCAN single point, 2 runs (spin-polarised): 23 s (16 atoms, 128 k-points, light settings) and 23 s (8 atoms, 1,352 k-points) on 16 vCPUs (Intel Xeon).", "r²SCAN relaxation (4 atoms, 500 k-points, spin-polarised, 5 steps): 93 s on 4 vCPUs (Intel Xeon).", "r²SCAN relaxation, 2 runs (4 atoms, spin-polarised, 5 steps): 27 s (2,560 k-points) and 53 s (2,704 k-points) on 16 vCPUs (Intel Xeon).", "r²SCAN single point (4 atoms, 392 k-points, spin-polarised, light settings): 2.5 min on 4 vCPUs (Intel Xeon).", "r²SCAN single point with band energies (4 atoms, 2,704 k-points, bands at 264 k-points, spin-polarised): 35 s on 16 vCPUs (Intel Xeon).", "Together these used 87 vCPU-minutes."]}}